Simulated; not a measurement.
{"formula": "AgOsCl2F6", "space_group": "Cmmm", "property": "magnetic ground state among collinear orders", "method": {"name": "r²SCAN+rVV10", "program": "dft", "known_error": "On insulators without a U in our tests, it told rightly whether a magnet has a net moment or is an antiferromagnet in 124 of 135, missed measured ordered moments by 0.4 μB on average, and gave an order to 9 of 22 that really have none. Its competing phases and elements may have used any of our builds. Put on one zero, their energies agreed within 0.13 meV per atom in nine of ten, but about one magnetic run in fifty ended in another state."}, "notes": ["The moments are spins alone, and a site's is that within a sphere whose radius is about 0.4 of its atom's shortest bond. That holds only a third to three quarters of a 4d or 5d ion's spin.", "A label such as F1 counts that element's sites, in the structure's order.", "The values with spin–orbit coupling rest on a further run, with no atom moved and the spins started along c. All the others leave it out.", "Without a U, the gap in r²SCAN+rVV10 of a compound with moments on an open d shell can be several times too narrow.", "With spin–orbit coupling a gap in r²SCAN+rVV10 is usually too narrow, so it needn't be nearer the real one than the gap without.", "The magnetic orders were compared without spin–orbit coupling, which is strong on Os, and can change which is lowest."], "caution": "Some of these results are doubtful; see the notes after them.", "values": {"magnetic_order": "ferromagnetic", "kind_of_order_is_decided_in_this_method": false, "net_moment_μB_per_formula_unit": 3.0, "magnetisation_T": 0.18, "site_moments_μB": {"Os": 1.4, "F1": 0.11, "F2": 0.12}, "with_spin_orbit": {"sizes_of_spin_moments_μB": {"Os": 1.35}, "net_spin_moment_μB_per_formula_unit": 2.91}, "without_it_on_the_same_k_points": {"sizes_of_spin_moments_μB": {"Os": 1.4}, "net_spin_moment_μB_per_formula_unit": 3.0}, "list_of_orders": [{"order": "spins opposed in none of the Os–Os pairs at 5.55 Å, all at 6.25 Å and none at 7.27 Å", "energy_meV_per_magnetic_atom": -0.2}, {"order": "parallel spins", "energy_meV_per_magnetic_atom": 0}, {"order": "spins opposed in half of the Os–Os pairs at 5.55 Å, all at 6.25 Å and none at 7.27 Å", "energy_meV_per_magnetic_atom": 0.4}, {"order": "spins opposed in half of the Os–Os pairs at 5.55 Å, none at 6.25 Å and none at 7.27 Å", "energy_meV_per_magnetic_atom": 0.6}, {"order": "spins opposed in all of the Os–Os pairs at 5.55 Å, all at 6.25 Å and none at 7.27 Å", "energy_meV_per_magnetic_atom": 1.4}]}, "structure": {"cell": {"a": 7.266, "b": 8.396, "c": 6.253}, "sites": [["Ag", "2a", 0, 0, 0], ["Os", "2b", 0.5, 0, 0], ["Cl", "4j", 0, 0.1191, 0.5], ["F", "4i", 0, 0.2743, 0], ["F", "8o", 0.3115, 0, 0.2069]], "relaxed_in": "r²SCAN+rVV10", "starting_structure": "a calculated one from the Alexandria database"}, "ground_state": {"method": "r²SCAN+rVV10", "program": "dft", "energy_above_hull_meV_per_atom": 47}, "notes_on_the_results": {"notes": ["By their coarse meshes of k-points, the list's energies can be several meV off.", "The crystal's relaxation began in space group Pmmn with 20 atoms in the primitive cell, and ended within 0.03 Å of the higher symmetry of space group Cmmm.", "The magnetic order is undecided, since the lowest states are too close to rank with confidence. One of them has opposed spins and no net moment, and the values are for another.", "No state is clearly lower than this one, of those found from 13 collinear starts. The list's distances and energies, per Os, are from rougher runs with fewer k-points, on the structure relaxed from parallel spins. With the two compared states relaxed and with the full k-points, the best other state lies 0.2 meV per Os lower. That is so slight that parallel spins are shown by convention. The gap depends on the order: in r²SCAN+rVV10 and on the same k-points, another state, with opposed spins and no net moment, has a gap that is 0.06 eV wider. In the rougher runs, an opposed order at +0.8 meV per Os has a gap in r²SCAN+rVV10 that is 0.16 eV wider than parallel spins'. The list leaves out further states, from +0.8 up."]}}